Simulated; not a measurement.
{"material": "VN on Ge(001)", "family": "metallic compounds on silicon and germanium", "design": {"semiconductor": "Ge", "face": "(001)", "contact": "VN"}, "name": "VN on Ge(001)", "semiconductor": "Ge", "semiconductor_face": "(001)", "contact": "VN", "contact_structure": "rock salt", "contact_space_group": "Fm-3m", "spin": "none, so any magnetic order is left out", "terminating_element": null, "segregated_element": null, "method": "Periodic cells of alternating semiconductor and contact, each with two interfaces and its own orientation of the contact, which takes the strain. The learned potential PET-MAD chose each cell's endings and arrangement. Our DFT code then relaxed all but the semiconductor's middle in r²SCAN (PAW, 480 eV). A barrier joins r²SCAN's Fermi level to the bulk's HSE06 band edges through the electrostatic potential in that middle, with spin–orbit coupling in the valence edge. It and the interface energy are means of the cell's two interfaces. The interface energy is against the bulk semiconductor and a bulk supercell of the strained contact that is free to distort, at the chemical potentials given, which are in the middle of any range that is left free, and against the pure element for any added atoms. That supercell has the area in which the cell was searched, and is at least 8 Å thick. The interface energy with no reservoir has each cell at the potentials that favour it least, of those that the two crystals allow. A relaxation has settled once its forces are under 0.12 eV/Å and the next step promises under 0.03 eV, or once they are under 0.35 eV/Å and two steps have gained under 0.03 eV.", "check_against_measurements": {"summary": "This method failed its comparison with measurements on such contacts. Against published barriers of 12 compound contacts on Si and Ge, half of them sputtered nitrides and most with one reading, it was 0.30 eV off (root mean square). The difference between two contacts was 0.36 eV off, which is worse than the 0.26 eV of predicting none, and had the right sign in only 7 of 18 pairs that differ by 0.2 eV or more. Three of the nitrides, including the worst miss, had an amorphous layer at the interface, which the calculation lacks, but it fails without them too. SiGe and interface energies are unchecked. So these values are this method's, and aren't known to be a real contact's.", "properties": {}}, "known_limit": "In the comparison with measurements, six of the seven contacts on Ge whose electron barriers were calculated under 0.35 eV measure 0.49 to 0.60 eV. So a low calculated electron barrier on Ge, or a high one for holes, is probably not a real contact's.", "notes": ["every interface is clean and at 0 K; the search lets the outer 3 to 4 Å of each crystal mix, which for a reactive metal can take up most or all of the contact, as that may be only 11 Å thick", "the search is short and can miss the lowest arrangement, and the barriers have no image lowering or band bending", "the k-mesh is shifted to leave out the zone's centre, so states at a band's very edge aren't sampled; a negative barrier means that the Fermi level lies in the band, and its size is rough", "VASP supplied the band edges' small steps from the k-mesh to the true extrema, and the spin–orbit shift"], "caution": "Some of these results are doubtful; see the notes after them.", "electron_barrier_eV": 0.83, "hole_barrier_eV": -0.18, "hse06_band_gap_eV": 0.65, "interface_energy_J_per_m2": 1.24, "interface_energy_with_no_reservoir_J_per_m2": 1.36, "values_are": "means over the cells", "cells_without_a_result": 0, "barrier_standard_error_eV": 0.1, "barrier_standard_error_is": "from the 0.14 eV by which such a contact's cells usually scatter", "chemical_potentials_against_the_elements_eV": {"Ge": 0.0, "V": -1.15, "N": -1.15}, "cells": [{"contact_face": "(100)", "contact_strains_percent": [-2.1, -2.1], "area_angstrom2": 64.4, "formula": "Ge76N56V56", "electron_barrier_eV": 0.84, "hole_barrier_eV": -0.19, "interface_energy_J_per_m2": 1.19, "k_mesh": [4, 4, 1], "largest_force_eV_per_angstrom": 0.129, "relaxation_settled": true, "thickest_mixed_layer_angstrom": 0.0, "contact_atoms": 112, "contact_atoms_over_3.6_angstrom_from_the_semiconductors": 88, "structure_from_the_learned_potential": {"lattice_angstrom": [[8.027, 0.0, 0.0], [0.0, 8.027, 0.0], [4.033, -4.038, 43.118]], "species": ["N", "N", "N", "N", "N", "N", "N", "N", "V", "V", "V", "V", "V", "V", "V", "V", "V", "V", "V", "V", "N", "N", "V", "V", "V", "V", "N", "N", "N", "N", "N", "N", "Ge", "Ge", "Ge", "Ge", "Ge", "Ge", "Ge", "Ge", "Ge", "Ge", "Ge", "Ge", "Ge", "Ge", "Ge", "Ge", "Ge", "Ge", "Ge", "Ge", "Ge", "Ge", "Ge", "Ge", "Ge", "Ge", "Ge", "Ge", "Ge", "Ge", "Ge", "Ge", "Ge", "Ge", "Ge", "Ge", "Ge", "Ge", "Ge", "Ge", "Ge", "Ge", "Ge", "Ge", "Ge", "Ge", "Ge", "Ge", "Ge", "Ge", "Ge", "Ge", "Ge", "Ge", "Ge", "Ge", "Ge", "Ge", "Ge", "Ge", "Ge", "Ge", "Ge", "Ge", "Ge", "Ge", "Ge", "Ge", "Ge", "Ge", "Ge", "Ge", "Ge", "Ge", "Ge", "Ge", "N", "N", "N", "N", "N", "N", "V", "V", "V", "V", "N", "N", "V", "V", "V", "V", "V", "V", "V", "V", "V", "V", "V", "V", "N", "N", "N", "N", "N", "N", "N", "N", "N", "N", "N", "N", "N", "N", "N", "N", "V", "V", "V", "V", "V", "V", "V", "V", "N", "N", "N", "N", "N", "N", "N", "N", "V", "V", "V", "V", "V", "V", "V", "V", "N", "N", "N", "N", "N", "N", "N", "N", "V", "V", "V", "V", "V", "V", "V", "V"], "cartesian_positions_angstrom": [[4.056, 7.96, -17.374], [4.047, 3.947, -17.358], [0.007, 8.03, -17.417], [0.005, 4.023, -17.406], [1.924, 2.086, -17.389], [1.917, 6.1, -17.399], [5.957, 6.025, -17.396], [5.959, 2.006, -17.392], [2.068, 4.118, -17.453], [2.074, 0.104, -17.462], [3.929, 1.915, -17.371], [3.925, 5.929, -17.374], [7.918, 6.011, -17.209], [7.923, 1.996, -17.205], [6.074, 8.044, -17.186], [6.066, 4.034, -17.18], [1.999, 1.946, -15.492], [2.004, 5.958, -15.498], [6.03, 5.987, -15.413], [6.038, 1.977, -15.412], [1.993, 4.016, -15.42], [1.994, 8.028, -15.424], [7.967, 8.064, -15.29], [7.958, 4.044, -15.286], [4.0, 0.061, -15.318], [4.008, 4.076, -15.311], [-0.005, 6.035, -15.194], [3.992, 2.005, -15.283], [-0.003, 2.022, -15.179], [3.99, 6.02, -15.28], [5.993, 8.016, -15.126], [5.991, 4.002, -15.109], [0.689, 4.02, -12.751], [0.688, 8.032, -12.754], [3.327, 4.014, -12.767], [3.33, 8.028, -12.77], [0.127, 6.026, -11.399], [0.127, 2.012, -11.4], [3.901, 2.011, -11.409], [3.901, 6.025, -11.41], [6.025, 2.013, -10.116], [6.025, 6.029, -10.116], [2.016, 2.013, -9.835], [2.016, 6.028, -9.835], [6.024, 4.021, -8.634], [6.024, 8.034, -8.63], [2.012, 8.034, -8.449], [2.013, 4.021, -8.452], [4.055, 4.018, -7.112], [4.055, 0.005, -7.111], [7.994, 0.004, -7.113], [7.993, 4.018, -7.114], [4.031, 6.024, -5.683], [4.031, 2.011, -5.683], [-0.016, 6.023, -5.684], [-0.016, 2.011, -5.684], [6.02, 2.007, -4.257], [6.02, 6.02, -4.257], [2.007, 2.007, -4.257], [2.007, 6.02, -4.257], [6.02, 4.013, -2.838], [6.02, 8.027, -2.838], [2.007, 4.013, -2.838], [2.007, 8.027, -2.838], [0.0, 0.0, -1.419], [0.0, 4.013, -1.419], [4.013, 0.0, -1.419], [4.013, 4.013, -1.419], [0.0, 2.007, 0.0], [0.0, 6.02, 0.0], [4.013, 2.007, 0.0], [4.013, 6.02, 0.0], [2.007, 6.02, 1.419], [2.007, 2.007, 1.419], [6.02, 6.02, 1.419], [6.02, 2.007, 1.419], [2.007, 8.027, 2.838], [2.007, 4.013, 2.838], [6.02, 8.027, 2.838], [6.02, 4.013, 2.838], [4.013, 4.013, 4.257], [4.013, 0.0, 4.257], [8.027, 4.013, 4.257], [8.027, 0.0, 4.257], [4.01, 6.002, 5.684], [4.011, 2.024, 5.685], [8.021, 6.002, 5.684], [8.023, 2.024, 5.684], [2.001, 5.981, 7.113], [6.015, 5.98, 7.116], [2.002, 2.042, 7.114], [6.016, 2.04, 7.116], [1.996, 8.023, 8.45], [6.012, 8.023, 8.454], [1.999, 4.012, 8.634], [6.013, 4.009, 8.637], [8.017, 8.017, 9.837], [4.001, 8.029, 9.832], [4.003, 4.005, 10.118], [8.02, 4.008, 10.122], [4.003, 6.136, 11.396], [8.017, 1.877, 11.404], [8.022, 6.132, 11.412], [3.998, 1.88, 11.408], [6.009, 1.32, 12.756], [2.008, 6.697, 12.768], [6.001, 6.702, 12.757], [1.991, 1.314, 12.769], [5.989, 4.0, 15.127], [1.987, 3.993, 15.14], [8.01, 1.965, 15.252], [3.992, 5.993, 15.333], [8.014, 5.984, 15.171], [3.996, 1.963, 15.191], [5.969, 2.056, 15.312], [1.972, 5.998, 15.314], [6.067, 5.989, 15.32], [2.017, 2.035, 15.318], [5.991, 8.003, 15.373], [1.982, 8.0, 15.441], [7.987, 3.974, 15.417], [3.992, 3.95, 15.434], [7.989, 7.955, 15.489], [3.931, 7.963, 15.504], [5.972, 3.931, 17.217], [1.957, 3.904, 17.207], [7.963, 6.036, 17.229], [4.049, 2.073, 17.226], [8.061, 2.048, 17.235], [3.935, 6.067, 17.397], [6.091, -0.13, 17.301], [2.064, 7.9, 17.47], [-0.04, 4.013, 17.392], [3.967, 4.034, 17.41], [0.028, 8.033, 17.455], [4.062, 0.044, 17.399], [2.026, 1.941, 17.43], [1.944, 5.92, 17.379], [6.043, 1.947, 17.408], [5.977, 5.953, 17.431], [5.965, 7.966, 19.435], [4.032, 5.975, 19.538], [5.965, 3.952, 19.382], [4.036, 1.969, 19.455], [1.956, 8.02, 19.57], [8.043, 6.032, 19.405], [1.958, 4.006, 19.449], [8.054, 2.025, 19.41], [2.072, 2.036, 19.583], [7.939, 8.062, 19.617], [2.082, 6.056, 19.345], [7.933, 4.051, 19.603], [6.084, 1.933, 19.572], [3.906, 7.945, 19.355], [6.075, 5.933, 19.597], [3.917, 3.936, 19.614], [4.036, 8.056, 21.502], [1.955, 5.944, 21.504], [4.067, 4.063, 21.559], [1.927, 1.914, 21.56], [8.054, 7.973, 21.647], [5.967, 6.023, 21.633], [8.067, 3.962, 21.618], [5.956, 2.007, 21.615], [7.917, 1.935, 21.432], [6.091, 8.037, 21.441], [7.933, 5.964, 21.435], [6.1, 4.029, 21.422], [3.924, 2.062, 21.574], [2.074, 7.913, 21.731], [3.92, 6.092, 21.721], [2.072, 3.914, 21.575], [1.964, 8.031, 23.758], [8.054, 6.013, 23.61], [1.978, 4.009, 23.685], [8.041, 2.001, 23.611], [5.971, 7.986, 23.578], [4.033, 5.971, 23.739], [5.988, 3.973, 23.568], [4.019, 1.964, 23.673], [6.08, 1.939, 23.756], [3.927, 7.949, 23.548], [6.096, 5.946, 23.762], [3.924, 3.947, 23.53], [2.069, 2.026, 23.51], [7.936, 8.053, 23.793], [2.066, 6.055, 23.527], [7.953, 4.035, 23.782]]}, "structure_relaxed_in_r2scan": {"lattice_angstrom": [[8.027, 0.0, 0.0], [0.0, 8.027, 0.0], [4.047, -3.983, 43.155]], "species": ["N", "N", "N", "N", "N", "N", "N", "N", "V", "V", "V", "V", "V", "V", "V", "V", "V", "V", "V", "V", "N", "N", "V", "V", "V", "V", "N", "N", "N", "N", "N", "N", "Ge", "Ge", "Ge", "Ge", "Ge", "Ge", "Ge", "Ge", "Ge", "Ge", "Ge", "Ge", "Ge", "Ge", "Ge", "Ge", "Ge", "Ge", "Ge", "Ge", "Ge", "Ge", "Ge", "Ge", "Ge", "Ge", "Ge", "Ge", "Ge", "Ge", "Ge", "Ge", "Ge", "Ge", "Ge", "Ge", "Ge", "Ge", "Ge", "Ge", "Ge", "Ge", "Ge", "Ge", "Ge", "Ge", "Ge", "Ge", "Ge", "Ge", "Ge", "Ge", "Ge", "Ge", "Ge", "Ge", "Ge", "Ge", "Ge", "Ge", "Ge", "Ge", "Ge", "Ge", "Ge", "Ge", "Ge", "Ge", "Ge", "Ge", "Ge", "Ge", "Ge", "Ge", "Ge", "Ge", "N", "N", "N", "N", "N", "N", "V", "V", "V", "V", "N", "N", "V", "V", "V", "V", "V", "V", "V", "V", "V", "V", "V", "V", "N", "N", "N", "N", "N", "N", "N", "N", "N", "N", "N", "N", "N", "N", "N", "N", "V", "V", "V", "V", "V", "V", "V", "V", "N", "N", "N", "N", "N", "N", "N", "N", "V", "V", "V", "V", "V", "V", "V", "V", "N", "N", "N", "N", "N", "N", "N", "N", "V", "V", "V", "V", "V", "V", "V", "V"], "cartesian_positions_angstrom": [[4.032, 8.023, -17.359], [4.02, 4.01, -17.352], [-0.009, 8.012, -17.418], [-0.013, 4.006, -17.383], [1.898, 1.99, -17.4], [1.892, 6.007, -17.39], [5.924, 6.012, -17.392], [5.929, 1.991, -17.385], [2.028, 3.995, -17.44], [2.034, -0.013, -17.509], [3.908, 2.012, -17.432], [3.907, 6.014, -17.46], [7.881, 6.01, -17.206], [7.888, 1.997, -17.211], [6.04, 8.01, -17.185], [6.033, 3.999, -17.192], [1.937, 2.016, -15.516], [1.933, 5.986, -15.512], [6.047, 6.021, -15.429], [6.042, 1.99, -15.423], [1.982, 4.0, -15.431], [1.988, 8.016, -15.476], [7.942, 8.026, -15.284], [7.93, 3.992, -15.265], [4.06, -0.017, -15.304], [4.066, 3.998, -15.296], [-0.008, 6.009, -15.169], [3.978, 1.999, -15.337], [-0.008, 1.995, -15.153], [3.977, 6.014, -15.349], [5.991, 8.015, -15.01], [5.986, 4.004, -15.006], [0.682, 4.009, -12.722], [0.68, 8.023, -12.736], [3.298, 4.014, -12.746], [3.294, 8.026, -12.756], [0.108, 6.02, -11.401], [0.109, 1.998, -11.399], [3.899, 2.002, -11.417], [3.899, 6.022, -11.416], [6.014, 2.001, -10.102], [6.014, 6.017, -10.101], [2.009, 2.002, -9.847], [2.008, 6.018, -9.847], [6.014, 4.007, -8.632], [6.014, 8.022, -8.63], [2.011, 8.023, -8.455], [2.01, 4.01, -8.458], [4.052, 4.009, -7.116], [4.053, -0.004, -7.113], [7.986, -0.005, -7.119], [7.986, 4.009, -7.121], [4.03, 6.015, -5.686], [4.03, 2.003, -5.686], [-0.018, 6.014, -5.69], [-0.018, 2.002, -5.691], [6.02, 2.007, -4.257], [6.02, 6.02, -4.257], [2.007, 2.007, -4.257], [2.007, 6.02, -4.257], [6.02, 4.013, -2.838], [6.02, 8.027, -2.838], [2.007, 4.013, -2.838], [2.007, 8.027, -2.838], [0.0, 0.0, -1.419], [0.0, 4.013, -1.419], [4.013, 0.0, -1.419], [4.013, 4.013, -1.419], [0.0, 2.007, 0.0], [0.0, 6.02, 0.0], [4.013, 2.007, 0.0], [4.013, 6.02, 0.0], [2.007, 6.02, 1.419], [2.007, 2.007, 1.419], [6.02, 6.02, 1.419], [6.02, 2.007, 1.419], [2.007, 8.027, 2.838], [2.007, 4.013, 2.838], [6.02, 8.027, 2.838], [6.02, 4.013, 2.838], [4.013, 4.013, 4.257], [4.013, 0.0, 4.257], [8.027, 4.013, 4.257], [8.027, 0.0, 4.257], [4.015, 6.004, 5.688], [4.014, 2.024, 5.689], [8.025, 6.003, 5.687], [8.025, 2.025, 5.689], [2.005, 5.974, 7.115], [6.02, 5.975, 7.121], [2.006, 2.041, 7.114], [6.019, 2.042, 7.12], [2.003, 8.02, 8.453], [6.019, 8.021, 8.463], [2.006, 4.008, 8.628], [6.019, 4.009, 8.635], [8.029, 8.022, 9.851], [4.006, 8.01, 9.846], [4.008, 3.998, 10.103], [8.028, 4.013, 10.101], [4.0, 6.115, 11.41], [8.034, 1.897, 11.408], [8.031, 6.126, 11.412], [3.999, 1.878, 11.406], [6.022, 1.298, 12.715], [2.005, 6.715, 12.752], [6.013, 6.705, 12.725], [1.997, 1.301, 12.753], [5.988, 4.016, 15.004], [1.99, 4.02, 15.082], [8.019, 2.011, 15.354], [4.0, 6.033, 15.358], [8.021, 6.041, 15.15], [4.004, 2.015, 15.077], [5.922, 2.093, 15.267], [1.94, 5.97, 15.319], [6.063, 5.936, 15.287], [2.087, 2.059, 15.316], [5.99, 8.036, 15.351], [2.012, 8.033, 15.49], [7.989, 4.065, 15.421], [3.975, 3.979, 15.431], [7.966, 8.001, 15.498], [3.991, 8.089, 15.494], [6.052, 4.032, 17.168], [2.051, 4.031, 17.234], [8.0, 6.11, 17.234], [4.018, 2.079, 17.175], [7.963, 1.988, 17.324], [3.98, 6.02, 17.417], [6.151, 0.035, 17.281], [2.081, 8.033, 17.549], [0.023, 4.05, 17.345], [4.042, 4.032, 17.384], [0.079, 8.054, 17.495], [4.08, 0.042, 17.375], [2.019, 2.024, 17.405], [1.983, 6.03, 17.373], [5.99, 2.026, 17.364], [6.015, 6.045, 17.394], [5.96, 8.042, 19.432], [4.031, 6.046, 19.544], [6.004, 4.025, 19.321], [4.012, 2.026, 19.477], [1.937, 8.047, 19.633], [8.053, 6.051, 19.399], [2.005, 4.04, 19.47], [8.041, 2.039, 19.405], [2.023, 1.947, 19.43], [7.931, 8.049, 19.69], [2.047, 6.136, 19.362], [7.939, 4.068, 19.6], [6.066, 2.03, 19.6], [3.901, 8.005, 19.333], [6.079, 6.007, 19.619], [4.029, 4.065, 19.545], [4.051, 8.049, 21.487], [1.946, 6.046, 21.503], [4.04, 4.042, 21.532], [1.948, 2.028, 21.528], [8.085, 8.041, 21.695], [5.954, 6.043, 21.651], [8.05, 4.023, 21.618], [5.962, 2.04, 21.643], [7.932, 1.994, 21.406], [6.101, 8.067, 21.444], [7.939, 6.042, 21.444], [6.076, 4.043, 21.391], [3.936, 1.998, 21.695], [2.088, 8.031, 21.792], [3.915, 6.083, 21.769], [2.037, 4.055, 21.67], [1.98, 8.045, 23.819], [8.067, 6.031, 23.61], [1.967, 4.034, 23.752], [8.063, 2.03, 23.596], [5.974, 8.049, 23.582], [4.041, 6.039, 23.792], [5.985, 4.028, 23.528], [4.047, 2.016, 23.752], [6.087, 2.025, 23.804], [3.955, 8.042, 23.539], [6.085, 6.032, 23.779], [3.951, 4.021, 23.548], [2.081, 2.04, 23.52], [7.95, 8.045, 23.803], [2.08, 6.029, 23.523], [7.948, 4.029, 23.817]]}}, {"contact_face": "(100)", "contact_strains_percent": [-2.1, -2.1], "area_angstrom2": 80.5, "formula": "Ge95N68V70", "electron_barrier_eV": 0.81, "hole_barrier_eV": -0.16, "interface_energy_J_per_m2": 1.29, "k_mesh": [4, 4, 1], "largest_force_eV_per_angstrom": 0.134, "relaxation_settled": true, "thickest_mixed_layer_angstrom": 0.0, "contact_atoms": 138, "contact_atoms_over_3.6_angstrom_from_the_semiconductors": 102, "structure_from_the_learned_potential": {"lattice_angstrom": [[4.013, 8.027, 0.0], [-8.027, 4.013, 0.0], [2.029, 2.004, 42.787]], "species": ["N", "N", "N", "N", "N", "N", "V", "N", "N", "N", "N", "V", "V", "V", "V", "V", "V", "V", "V", "V", "V", "V", "V", "V", "V", "V", "N", "V", "V", "V", "V", "N", "N", "N", "N", "N", "N", "N", "N", "Ge", "Ge", "Ge", "Ge", "Ge", "Ge", "Ge", "Ge", "Ge", "Ge", "Ge", "Ge", "Ge", "Ge", "Ge", "Ge", "Ge", "Ge", "Ge", "Ge", "Ge", "Ge", "Ge", "Ge", "Ge", "Ge", "Ge", "Ge", "Ge", "Ge", "Ge", "Ge", "Ge", "Ge", "Ge", "Ge", "Ge", "Ge", "Ge", "Ge", "Ge", "Ge", "Ge", "Ge", "Ge", "Ge", "Ge", "Ge", "Ge", "Ge", "Ge", "Ge", "Ge", "Ge", "Ge", "Ge", "Ge", "Ge", "Ge", "Ge", "Ge", "Ge", "Ge", "Ge", "Ge", "Ge", "Ge", "Ge", "Ge", "Ge", "Ge", "Ge", "Ge", "Ge", "Ge", "Ge", "Ge", "Ge", "Ge", "Ge", "Ge", "Ge", "Ge", "Ge", "Ge", "Ge", "Ge", "Ge", "Ge", "Ge", "Ge", "Ge", "Ge", "Ge", "Ge", "N", "N", "N", "N", "N", "N", "N", "N", "V", "V", "V", "N", "V", "V", "V", "V", "V", "V", "V", "V", "V", "V", "V", "V", "V", "V", "V", "V", "N", "N", "N", "V", "N", "N", "N", "N", "N", "N", "N", "N", "N", "N", "N", "N", "N", "N", "N", "N", "N", "V", "V", "V", "V", "V", "V", "V", "V", "V", "V", "N", "N", "N", "N", "N", "N", "N", "N", "N", "N", "V", "V", "V", "V", "V", "V", "V", "V", "V", "V", "N", "N", "N", "N", "N", "N", "N", "N", "N", "N", "V", "V", "V", "V", "V", "V", "V", "V", "V", "V"], "cartesian_positions_angstrom": [[3.537, 7.176, -17.199], [0.803, 7.666, -17.247], [-4.828, 8.527, -17.201], [0.01, 2.1, -17.24], [0.369, 4.806, -17.255], [-2.856, 2.365, -17.201], [-3.96, 4.014, -17.334], [-2.061, 8.023, -17.215], [-5.263, 5.54, -17.204], [-2.437, 5.304, -17.16], [-5.617, 2.834, -17.223], [-6.317, 7.262, -17.271], [2.487, 8.839, -17.284], [-1.335, 3.67, -17.213], [-6.944, 4.379, -17.188], [-3.745, 6.85, -17.199], [-0.747, 6.464, -17.022], [-0.479, 9.199, -17.031], [-3.209, 9.683, -17.035], [1.875, 6.033, -16.979], [-0.007, 1.943, -15.34], [-5.278, 5.689, -15.3], [-2.004, 8.066, -15.228], [-2.764, 2.409, -15.27], [-2.373, 5.238, -15.229], [-1.66, 10.824, -15.228], [-6.432, 7.219, -15.222], [0.333, 4.851, -15.159], [-4.779, 8.395, -15.154], [0.689, 7.642, -15.134], [3.65, 7.274, -15.146], [-1.628, 0.838, -15.213], [-1.215, 3.59, -15.163], [-6.816, 4.443, -15.123], [-0.425, 9.292, -15.019], [-3.625, 6.802, -15.119], [1.979, 6.038, -15.028], [-3.204, 9.654, -14.976], [-0.858, 6.432, -14.941], [-4.012, 4.024, -13.425], [0.668, 4.147, -12.636], [-4.789, 8.11, -12.605], [3.346, 7.905, -12.621], [0.784, 7.96, -12.587], [-3.929, 2.111, -11.608], [-4.079, 5.938, -11.612], [0.007, 2.015, -11.462], [0.115, 6.054, -11.201], [-4.11, 10.007, -11.206], [-1.936, 10.028, -10.078], [-2.062, 6.037, -10.077], [-2.0, 2.138, -10.012], [-6.012, 5.908, -10.014], [2.017, 6.025, -9.692], [-2.001, 8.033, -8.612], [-6.012, 3.953, -8.555], [-2.008, 4.089, -8.55], [2.011, 8.146, -8.498], [-6.012, 7.92, -8.495], [-3.986, 8.01, -7.118], [-4.011, 4.016, -7.121], [-0.017, 8.05, -7.12], [-8.01, 4.027, -7.103], [-0.007, 4.009, -7.102], [-0.006, 10.045, -5.682], [-4.006, 6.013, -5.682], [-4.016, 10.029, -5.691], [0.0, 2.011, -5.672], [0.004, 6.031, -5.691], [2.007, 6.02, -4.257], [-2.007, 2.007, -4.257], [-2.007, 6.02, -4.257], [-2.007, 10.033, -4.257], [-6.02, 6.02, -4.257], [2.007, 8.027, -2.838], [-2.007, 4.013, -2.838], [-2.007, 8.027, -2.838], [-6.02, 4.013, -2.838], [-6.02, 8.027, -2.838], [-4.013, 8.027, -1.419], [0.0, 0.0, -1.419], [0.0, 4.013, -1.419], [0.0, 8.027, -1.419], [-4.013, 4.013, -1.419], [-4.013, 10.033, 0.0], [0.0, 2.007, 0.0], [0.0, 6.02, 0.0], [0.0, 10.033, 0.0], [-4.013, 6.02, 0.0], [-2.007, 6.02, 1.419], [-2.007, 10.033, 1.419], [-6.02, 6.02, 1.419], [2.007, 6.02, 1.419], [-2.007, 2.007, 1.419], [-2.007, 8.027, 2.838], [-6.02, 4.013, 2.838], [-6.02, 8.027, 2.838], [2.007, 8.027, 2.838], [-2.007, 4.013, 2.838], [0.0, 4.013, 4.257], [0.0, 8.027, 4.257], [-4.013, 4.013, 4.257], [-4.013, 8.027, 4.257], [0.0, 0.0, 4.257], [-0.012, 6.013, 5.682], [-0.004, 10.033, 5.672], [-4.007, 6.026, 5.682], [-4.024, 10.036, 5.691], [0.004, 2.002, 5.692], [-2.02, 2.016, 7.102], [-2.002, 10.016, 7.103], [1.982, 5.995, 7.118], [-6.004, 6.037, 7.118], [-2.011, 6.018, 7.121], [1.885, 8.022, 8.494], [-5.911, 4.008, 8.496], [-1.947, 4.016, 8.555], [-2.078, 8.017, 8.556], [-6.027, 8.022, 8.61], [-4.022, 12.036, 9.685], [-3.899, 4.004, 10.018], [-0.125, 8.025, 10.018], [0.004, 4.072, 10.074], [-4.033, 7.955, 10.074], [-4.052, 10.13, 11.191], [0.023, 1.897, 11.194], [-0.002, 10.027, 11.475], [-3.947, 5.937, 11.604], [-0.081, 6.09, 11.605], [-6.121, 5.243, 12.607], [2.096, 6.785, 12.611], [-2.154, 10.712, 12.618], [-1.867, 1.321, 12.639], [-2.02, 6.017, 13.374], [0.392, 2.834, 15.008], [-4.401, 9.215, 15.019], [-8.02, 4.013, 15.091], [0.748, 5.6, 15.056], [-4.772, 6.446, 15.055], [-1.582, 8.821, 15.071], [-2.438, 3.202, 15.113], [-5.18, 3.639, 15.166], [-2.74, 10.41, 15.175], [-6.406, 5.3, 15.168], [2.354, 6.72, 15.174], [1.171, 8.406, 15.196], [-1.217, 1.653, 15.186], [-3.214, 7.653, 15.228], [-0.803, 4.379, 15.242], [-3.58, 4.799, 15.269], [-0.426, 7.25, 15.273], [-6.017, 8.039, 15.251], [-0.035, 10.02, 15.31], [-7.965, 4.065, 17.031], [-4.488, 9.244, 17.066], [-4.743, 6.428, 17.06], [0.349, 2.725, 17.067], [0.875, 5.659, 17.072], [-1.559, 8.87, 17.097], [-2.332, 3.247, 17.11], [-5.287, 3.543, 17.122], [1.145, 8.39, 17.143], [-3.191, 7.657, 17.217], [-0.76, 4.428, 17.228], [-0.427, 7.197, 17.263], [-2.045, 5.994, 17.123], [1.985, 3.974, 17.221], [-3.632, 4.777, 17.266], [-1.235, 1.565, 17.276], [-6.383, 5.223, 17.264], [-3.973, 2.032, 17.316], [2.443, 6.873, 17.273], [-2.85, 10.417, 17.265], [-7.971, 4.025, 19.326], [-4.454, 9.188, 19.221], [-4.771, 6.442, 19.233], [-5.268, 3.606, 19.332], [1.187, 8.411, 19.379], [0.847, 5.638, 19.228], [0.354, 2.805, 19.215], [-1.56, 8.84, 19.239], [-2.05, 5.995, 19.228], [-2.375, 3.226, 19.327], [-0.449, 7.158, 19.446], [-0.747, 4.487, 19.43], [-1.215, 1.504, 19.428], [2.497, 6.867, 19.408], [-3.16, 7.673, 19.423], [-3.67, 4.739, 19.438], [-3.988, 2.107, 19.458], [-6.073, 7.965, 19.415], [-6.382, 5.312, 19.426], [-2.868, 10.354, 19.432], [2.39, 6.754, 21.394], [-6.022, 8.08, 21.453], [-6.432, 5.181, 21.463], [-2.801, 10.475, 21.465], [-0.37, 7.263, 21.484], [-0.842, 4.392, 21.454], [-1.205, 1.702, 21.399], [-3.234, 7.593, 21.466], [-3.612, 4.916, 21.397], [-4.031, 1.92, 21.417], [-1.928, 6.077, 21.261], [-2.533, 3.248, 21.455], [1.315, 8.416, 21.521], [0.712, 5.597, 21.264], [-4.918, 6.466, 21.271], [-5.129, 3.6, 21.43], [-1.692, 8.802, 21.268], [0.475, 2.825, 21.253], [-8.131, 4.039, 21.42], [-4.339, 9.226, 21.264], [0.823, 5.637, 23.447], [0.366, 2.804, 23.404], [-8.005, 4.022, 23.511], [-4.443, 9.225, 23.42], [-2.036, 6.006, 23.423], [-2.386, 3.214, 23.547], [1.168, 8.429, 23.591], [-4.798, 6.424, 23.462], [-5.237, 3.607, 23.538], [-1.583, 8.839, 23.46], [-3.646, 4.718, 23.335], [-3.976, 2.076, 23.368], [-0.445, 7.163, 23.635], [-0.755, 4.473, 23.607], [-6.407, 5.302, 23.607], [-2.843, 10.358, 23.619], [-3.183, 7.686, 23.613], [-1.241, 1.523, 23.371], [2.433, 6.917, 23.37], [-6.064, 7.971, 23.592]]}, "structure_relaxed_in_r2scan": {"lattice_angstrom": [[4.013, 8.027, 0.0], [-8.027, 4.013, 0.0], [2.052, 2.029, 42.691]], "species": ["N", "N", "N", "N", "N", "N", "V", "N", "N", "N", "N", "V", "V", "V", "V", "V", "V", "V", "V", "V", "V", "V", "V", "V", "V", "V", "N", "V", "V", "V", "V", "N", "N", "N", "N", "N", "N", "N", "N", "Ge", "Ge", "Ge", "Ge", "Ge", "Ge", "Ge", "Ge", "Ge", "Ge", "Ge", "Ge", "Ge", "Ge", "Ge", "Ge", "Ge", "Ge", "Ge", "Ge", "Ge", "Ge", "Ge", "Ge", "Ge", "Ge", "Ge", "Ge", "Ge", "Ge", "Ge", "Ge", "Ge", "Ge", "Ge", "Ge", "Ge", "Ge", "Ge", "Ge", "Ge", "Ge", "Ge", "Ge", "Ge", "Ge", "Ge", "Ge", "Ge", "Ge", "Ge", "Ge", "Ge", "Ge", "Ge", "Ge", "Ge", "Ge", "Ge", "Ge", "Ge", "Ge", "Ge", "Ge", "Ge", "Ge", "Ge", "Ge", "Ge", "Ge", "Ge", "Ge", "Ge", "Ge", "Ge", "Ge", "Ge", "Ge", "Ge", "Ge", "Ge", "Ge", "Ge", "Ge", "Ge", "Ge", "Ge", "Ge", "Ge", "Ge", "Ge", "Ge", "Ge", "Ge", "Ge", "N", "N", "N", "N", "N", "N", "N", "N", "V", "V", "V", "N", "V", "V", "V", "V", "V", "V", "V", "V", "V", "V", "V", "V", "V", "V", "V", "V", "N", "N", "N", "V", "N", "N", "N", "N", "N", "N", "N", "N", "N", "N", "N", "N", "N", "N", "N", "N", "N", "V", "V", "V", "V", "V", "V", "V", "V", "V", "V", "N", "N", "N", "N", "N", "N", "N", "N", "N", "N", "V", "V", "V", "V", "V", "V", "V", "V", "V", "V", "N", "N", "N", "N", "N", "N", "N", "N", "N", "N", "V", "V", "V", "V", "V", "V", "V", "V", "V", "V"], "cartesian_positions_angstrom": [[3.552, 7.127, -17.179], [0.792, 7.633, -17.191], [-4.827, 8.536, -17.128], [0.027, 2.082, -17.144], [0.402, 4.75, -17.217], [-2.811, 2.365, -17.123], [-3.962, 3.95, -17.368], [-2.055, 7.986, -17.124], [-5.233, 5.478, -17.106], [-2.49, 5.248, -17.06], [-5.616, 2.798, -17.126], [-6.247, 7.212, -17.249], [2.515, 8.813, -17.288], [-1.237, 3.69, -17.113], [-6.954, 4.366, -17.129], [-3.774, 6.871, -17.211], [-0.756, 6.379, -16.976], [-0.436, 9.158, -16.974], [-3.217, 9.644, -16.945], [1.849, 6.023, -16.977], [-0.042, 2.001, -15.264], [-5.33, 5.605, -15.219], [-2.011, 8.057, -15.176], [-2.768, 2.362, -15.183], [-2.337, 5.256, -15.155], [-1.663, 10.755, -15.145], [-6.406, 7.197, -15.169], [0.338, 4.773, -15.13], [-4.713, 8.378, -15.08], [0.641, 7.667, -15.083], [3.664, 7.243, -15.101], [-1.636, 0.797, -15.192], [-1.258, 3.59, -15.049], [-6.824, 4.416, -15.057], [-0.42, 9.295, -14.903], [-3.632, 6.772, -15.091], [1.973, 6.018, -15.018], [-3.219, 9.636, -14.836], [-0.844, 6.422, -14.839], [-4.015, 4.025, -13.25], [0.663, 4.132, -12.577], [-4.834, 8.096, -12.537], [3.344, 7.911, -12.569], [0.819, 7.954, -12.535], [-3.95, 2.059, -11.525], [-4.075, 5.976, -11.525], [0.001, 2.01, -11.429], [0.097, 6.048, -11.183], [-4.108, 10.004, -11.188], [-1.958, 10.016, -10.025], [-2.053, 6.04, -10.022], [-2.001, 2.121, -9.979], [-6.025, 5.904, -9.98], [2.009, 6.018, -9.677], [-2.007, 8.028, -8.563], [-6.018, 3.953, -8.523], [-2.007, 4.074, -8.524], [1.999, 8.131, -8.481], [-6.011, 7.919, -8.479], [-3.995, 8.012, -7.096], [-4.012, 4.014, -7.103], [-0.017, 8.041, -7.098], [-8.021, 4.026, -7.09], [-0.005, 4.001, -7.089], [-0.008, 10.041, -5.674], [-4.005, 6.012, -5.673], [-4.021, 10.032, -5.684], [-0.0, 2.007, -5.664], [0.007, 6.023, -5.684], [2.007, 6.02, -4.257], [-2.007, 2.007, -4.257], [-2.007, 6.02, -4.257], [-2.007, 10.033, -4.257], [-6.02, 6.02, -4.257], [2.007, 8.027, -2.838], [-2.007, 4.013, -2.838], [-2.007, 8.027, -2.838], [-6.02, 4.013, -2.838], [-6.02, 8.027, -2.838], [-4.013, 8.027, -1.419], [0.0, 0.0, -1.419], [0.0, 4.013, -1.419], [0.0, 8.027, -1.419], [-4.013, 4.013, -1.419], [-4.013, 10.033, 0.0], [0.0, 2.007, 0.0], [0.0, 6.02, 0.0], [0.0, 10.033, 0.0], [-4.013, 6.02, 0.0], [-2.007, 6.02, 1.419], [-2.007, 10.033, 1.419], [-6.02, 6.02, 1.419], [2.007, 6.02, 1.419], [-2.007, 2.007, 1.419], [-2.007, 8.027, 2.838], [-6.02, 4.013, 2.838], [-6.02, 8.027, 2.838], [2.007, 8.027, 2.838], [-2.007, 4.013, 2.838], [0.0, 4.013, 4.257], [0.0, 8.027, 4.257], [-4.013, 4.013, 4.257], [-4.013, 8.027, 4.257], [0.0, 0.0, 4.257], [-0.007, 6.013, 5.675], [-0.0, 10.034, 5.665], [-4.009, 6.028, 5.674], [-4.015, 10.041, 5.683], [0.001, 1.999, 5.682], [-2.018, 2.014, 7.09], [-1.996, 10.027, 7.09], [1.994, 6.004, 7.098], [-6.009, 6.035, 7.099], [-2.009, 6.021, 7.102], [1.903, 8.022, 8.483], [-5.919, 4.017, 8.484], [-1.948, 4.018, 8.525], [-2.067, 8.025, 8.526], [-6.021, 8.026, 8.563], [-4.016, 12.042, 9.691], [-3.902, 3.999, 9.978], [-0.113, 8.046, 9.979], [0.017, 4.066, 10.023], [-4.032, 7.972, 10.024], [-4.054, 10.118, 11.19], [0.033, 1.923, 11.194], [0.002, 10.036, 11.447], [-3.983, 5.943, 11.52], [-0.034, 6.098, 11.515], [-6.102, 5.199, 12.557], [2.082, 6.85, 12.552], [-2.14, 10.707, 12.561], [-1.872, 1.348, 12.587], [-2.004, 5.996, 13.215], [0.402, 2.81, 14.938], [-4.429, 9.231, 14.91], [-8.029, 4.008, 15.081], [0.732, 5.602, 14.923], [-4.756, 6.445, 14.925], [-1.611, 8.804, 14.948], [-2.418, 3.22, 15.031], [-5.174, 3.646, 15.094], [-2.779, 10.329, 15.108], [-6.286, 5.322, 15.125], [2.26, 6.71, 15.12], [1.154, 8.401, 15.124], [-1.245, 1.69, 15.147], [-3.275, 7.634, 15.122], [-0.738, 4.409, 15.151], [-3.52, 4.792, 15.173], [-0.492, 7.263, 15.151], [-6.027, 8.025, 15.191], [-0.028, 10.019, 15.25], [-8.006, 4.02, 16.971], [-4.41, 9.31, 17.014], [-4.82, 6.424, 17.01], [0.354, 2.705, 17.032], [0.804, 5.598, 17.007], [-1.539, 8.866, 17.011], [-2.435, 3.197, 17.069], [-5.277, 3.618, 17.061], [1.225, 8.406, 17.096], [-3.205, 7.648, 17.074], [-0.806, 4.397, 17.12], [-0.402, 7.208, 17.151], [-2.014, 6.027, 17.014], [1.999, 4.0, 17.135], [-3.623, 4.817, 17.167], [-1.229, 1.572, 17.22], [-6.428, 5.209, 17.214], [-4.002, 2.021, 17.256], [2.416, 6.836, 17.209], [-2.804, 10.436, 17.177], [-7.98, 3.982, 19.264], [-4.447, 9.184, 19.148], [-4.789, 6.438, 19.174], [-5.252, 3.63, 19.262], [1.217, 8.413, 19.342], [0.811, 5.609, 19.176], [0.352, 2.84, 19.161], [-1.577, 8.831, 19.173], [-2.048, 6.047, 19.116], [-2.401, 3.204, 19.286], [-0.427, 7.169, 19.429], [-0.83, 4.515, 19.421], [-1.133, 1.526, 19.392], [2.44, 6.803, 19.36], [-3.184, 7.698, 19.401], [-3.617, 4.789, 19.385], [-4.048, 2.078, 19.442], [-6.067, 7.948, 19.408], [-6.415, 5.297, 19.433], [-2.858, 10.375, 19.425], [2.431, 6.733, 21.335], [-6.001, 8.106, 21.422], [-6.402, 5.141, 21.429], [-2.76, 10.457, 21.432], [-0.353, 7.271, 21.456], [-0.812, 4.347, 21.418], [-1.179, 1.689, 21.343], [-3.219, 7.548, 21.409], [-3.6, 4.914, 21.335], [-3.988, 1.887, 21.371], [-1.875, 6.021, 21.169], [-2.516, 3.246, 21.48], [1.362, 8.38, 21.55], [0.715, 5.62, 21.248], [-4.938, 6.458, 21.229], [-5.094, 3.57, 21.342], [-1.67, 8.772, 21.219], [0.537, 2.791, 21.196], [-8.083, 4.018, 21.33], [-4.281, 9.217, 21.202], [0.845, 5.616, 23.422], [0.363, 2.817, 23.349], [-8.005, 4.014, 23.433], [-4.405, 9.228, 23.377], [-2.042, 6.006, 23.332], [-2.368, 3.191, 23.542], [1.145, 8.419, 23.59], [-4.781, 6.399, 23.424], [-5.2, 3.608, 23.483], [-1.575, 8.824, 23.395], [-3.593, 4.73, 23.285], [-3.976, 2.053, 23.305], [-0.437, 7.124, 23.628], [-0.774, 4.472, 23.502], [-6.432, 5.313, 23.518], [-2.79, 10.393, 23.583], [-3.173, 7.647, 23.579], [-1.247, 1.518, 23.304], [2.402, 6.917, 23.306], [-6.015, 7.952, 23.596]]}}], "notes_on_the_results": {"notes": ["at this strain the contact's ideal crystal is unstable, and distorts in the cell as it does in the bulk; the interface energy is rough, since a thin film needn't distort just as that bulk does, and each 0.03 eV an atom between them is worth about 0.4 J/m², or 33% of the interface energy", "at hole barriers under 0.02 eV the Fermi level is inside r²SCAN's own valence band, whose holes may hold the barrier up", "the search could add or remove atoms at the chemical potentials given, as if from a reservoir, and the interface energy includes what that gained; had the two crystals been their only source, with pure elements left over, the same cells would give 1.36 J/m², or less if those elements reacted in turn"]}, "run_times": ["structure search with the learned potential PET-MAD, 4 runs (119 to 233 atoms): 882 to 1,287 s each on 16 vCPUs (AMD EPYC).", "r²SCAN relaxation in our DFT code, 2 runs (188 to 233 atoms): 805 to 1,502 s each on 16 vCPUs (AMD EPYC).", "r²SCAN single point in our DFT code (188 atoms): 479 s on 60 vCPUs (AMD EPYC).", "r²SCAN single point in our DFT code (233 atoms): 325 s on 60 vCPUs (AMD EPYC).", "r²SCAN single points of the bulk references in our DFT code (2 atoms): 15 s on 16 vCPUs (Intel Xeon).", "relaxation of the strained bulk contact with the learned potential PET-MAD, 2 runs (2 atoms): 17 to 19 s each on 4 vCPUs (AMD EPYC).", "relaxations of a shaken bulk supercell with the learned potential PET-MAD, 2 runs (64 to 80 atoms): 61 to 105 s each on 16 vCPUs (AMD EPYC).", "r²SCAN relaxation of a bulk supercell of the contact in our DFT code, 2 runs (64 to 80 atoms): 79 to 295 s each on 16 vCPUs (Intel Xeon).", "r²SCAN single point of a bulk supercell of the contact in our DFT code, 4 runs (64 to 80 atoms): 25 to 76 s each on 16 vCPUs (AMD EPYC, Intel Xeon)."]}